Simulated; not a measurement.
{"formula": "NaLiLu2F8", "space_group": "Cmcm", "property": "relaxed structure and formation energy", "method": {"name": "r²SCAN", "program": "dft", "known_error": "On oxides and halides in our tests, it missed measured formation enthalpies by 0.07 eV per atom and volumes by 1% on average. Its competing phases and elements may have used any of our builds. Put on one zero, their energies agreed within 0.13 meV per atom in nine of ten, but about one magnetic run in fifty ended in another state."}, "notes": ["A learned potential took the relaxation's first steps, and DFT finished it. No distortion of lower symmetry was looked for, except any that an order of spins or orbitals brings, so the crystal may be unstable against one.", "The hull is built from a list of measured and predicted phases of these elements, in the same method. Most of those were relaxed by a learned potential and then loosely by DFT, which in a few left the potential's cell as it was.", "A label such as F1 counts that element's sites, in the structure's order.", "The formation energy is relative to bcc Na, bcc Li, hcp Lu (ferromagnetic in r²SCAN, unlike the real metal; the moments lower that metal by about 25 meV per Lu atom) and F₂ molecules.", "Our list of phases has no other structure of this formula, so none was compared.", "r²SCAN puts Lu's filled 4f levels above fluorine's 2p band, so a fluoride's gap can be too narrow in r²SCAN. In our tests two Lu fluorides' gaps lay 1.2 to 1.3 eV under those with Y in place of Lu, against 0.2 to 0.3 in HSE06.", "The gap of a halide in r²SCAN is typically 25 to 35% too narrow, by our tests."], "structure": {"cell": {"a": 10.294, "b": 8.167, "c": 6.913}, "sites": [["Na", "4c", 0, 0.3418, 0.25], ["Li", "4a", 0, 0, 0], ["Lu", "8g", 0.1869, 0.7372, 0.25], ["F", "4c", 0, 0.6103, 0.25], ["F", "4c", 0, 0.9135, 0.25], ["F", "8g", 0.2193, 0.4737, 0.25], ["F", "16h", 0.1378, 0.2012, 0.0508]], "relaxed_in": "r²SCAN", "before_relaxation": {"source": "a calculated one from the Alexandria database", "space_group": "Cmcm", "cell": {"a": 10.353, "b": 8.197, "c": 6.968}, "sites": [["Na", "4c", 0, 0.3439, 0.25], ["Li", "4a", 0, 0, 0], ["Lu", "8g", 0.1877, 0.7378, 0.25], ["F", "4c", 0, 0.6134, 0.25], ["F", "4c", 0, 0.9135, 0.25], ["F", "8g", 0.2217, 0.4756, 0.25], ["F", "16h", 0.1387, 0.2043, 0.0491]]}}, "values": {"formation_energy_eV_per_atom": -3.971, "energy_above_hull_meV_per_atom": 9, "cohesive_energy_eV_per_atom": 5.5, "band_gap_eV": 7.46, "gap_is_direct": true, "least_direct_gap_eV": 7.46, "density_g_per_cm3": 6.08, "volume_Å3_per_atom": 12.11, "magnetic_order": "none", "dimensions_of_bonding": 3, "is_polar": false, "nearest_neighbours_Å": {"Li–F": 1.87, "Lu–F": 2.16, "Na–F": 2.19}, "neighbours": {"Na": "7 F (1 at 2.19, 4 at 2.29 and 2 at 2.50 Å)", "Li": "6 F (2 at 1.87 and 4 at 2.20 Å, the nearest two 180° apart) [LiF₆ octahedron, uneven bonds, angles 80 to 100°]", "Lu": "8 F at 2.16 to 2.40 Å", "F1": "2 Lu at 2.19 Å and 1 Na at 2.19 Å", "F2": "2 Li at 1.87 Å (136° apart) and 2 Lu at 2.40 Å", "F3": "2 Lu at 2.16 and 2.18 Å (162° apart) and 1 Na at 2.50 Å", "F4": "2 Lu at 2.20 and 2.29 Å, 1 Li at 2.20 Å and 1 Na at 2.29 Å"}, "shortest_distances_of_other_pairs_Å": {"Na–Li": 3.28, "Na–Lu": 3.33, "Li–Lu": 3.36, "Li–Li": 3.46, "Lu–Lu": 3.7}, "lowest_mixture_of_other_formulas": [{"formula": "LiLuF4", "space_group": "C2/c", "share_of_atoms": 0.5, "formation_energy_eV_per_atom": -4.008, "structure_is_from": "the Materials Project"}, {"formula": "NaLuF4", "space_group": "P3", "share_of_atoms": 0.5, "formation_energy_eV_per_atom": -3.953, "structure_is_by_analogy": true}], "energy_above_that_mixture_meV_per_atom": 9}, "notes_on_the_results": {"notes": ["Through its 7 F, Na shares faces with 2 Lu, edges with 2 Li and 2 Lu, and corners with 4 Lu. Through its 6 F, Li shares edges with 2 Na and 4 Lu, and corners with 2 Li (Li–F–Li 136°) and 4 Lu. Through its 8 F, Lu shares a face with 1 Na, edges with 1 Na, 2 Li and 3 Lu, and corners with 2 Na, 2 Li and 2 Lu.", "The relaxed crystal is itself among the listed phases, one built by analogy with a form of NaLiTm₂F₈.", "No moments survive from a start with parallel spins.", "The band gap is direct, at Γ."]}, "run_times": {"relaxation_and_ground_state": ["The learned potential PET-MAD, first guess at the structure, which DFT may not use (24 atoms): 12 s on 4 vCPUs (AMD EPYC).", "r²SCAN single point (24 atoms, 36 k-points, spin-polarised): 42 s on 4 vCPUs (Intel Xeon).", "r²SCAN single point (24 atoms, 144 k-points): 13 s on 16 vCPUs (Intel Xeon).", "r²SCAN relaxation (24 atoms, 36 k-points, 5 steps): 13 s on 16 vCPUs (Intel Xeon).", "r²SCAN single point with band energies (24 atoms, 36 k-points, bands at 53 k-points): 21 s on 16 vCPUs (Intel Xeon).", "r²SCAN single point with band energies (24 atoms, 36 k-points, bands at 4 k-points): 21 s on 4 vCPUs (Intel Xeon).", "Together these used 18 vCPU-minutes."]}}